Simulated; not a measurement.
{"formula": "MgCdS2", "space_group": "Cm", "property": "refractive index and optical absorption", "method": {"name": "r²SCAN by independent particles, moved to HSE06's gap, without excitons, local fields, phonons or spin–orbit coupling", "program": "dft", "known_error": "In our tests on 54 crystals with direct gaps over 1.2 eV, it missed the refractive index measured below the gap by 3% on average, while Abbe numbers were about a quarter too high, and absorption near the edge was often only half the measured."}, "notes": ["The onsets share the error of HSE06's gap. In our tests on 150 semiconductors to which it gave 1 to 4 eV, HSE06 missed the measured gap by 0.3 eV on average, and was up to about 1 eV too narrow in ionic ones.", "The remaining notes are on the crystal's structure and ground state.", "The gap in r²SCAN is typically 20 to 30% too narrow, by our tests."], "structure": {"cell": {"a": 13.527, "b": 4.083, "c": 7.053, "beta": 100.11}, "sites": [["Mg", "2a", 0, 0, 0], ["Mg", "2a", 0.2528, 0, 0.754], ["Cd", "2a", 0.5027, 0, 0.5044], ["Cd", "2a", 0.7496, 0, 0.2451], ["S", "2a", 0.0692, 0, 0.7013], ["S", "2a", 0.3116, 0, 0.4454], ["S", "2a", 0.5583, 0, 0.178], ["S", "2a", 0.816, 0, 0.9287]], "relaxed_in": "r²SCAN", "starting_structure": "a calculated one from the Alexandria database"}, "values": {"refractive_index_at_long_wavelengths": 2.12, "electronic_permittivity": 4.5, "refractive_index_at_589_nm": 2.21, "birefringence_at_long_wavelengths": 0.008, "birefringence_at_589_nm": 0.009, "abbe_number": 16, "onset_of_direct_absorption_at_1_per_μm_eV": 3.19, "onset_above_band_gap_eV": 0.07, "onset_of_direct_absorption_at_10_per_μm_eV": 4.12, "direct_absorption_at_589_nm_per_μm": 0, "efficiency_of_an_ideal_solar_cell_0.5_μm_thick_by_direct_absorption_percent": 2.9}, "ground_state": {"method": "r²SCAN", "program": "dft", "energy_above_hull_meV_per_atom": 17, "magnetic_order": "none"}, "notes_on_the_results": {"notes": ["Every transition is moved up by 0.52 eV, which makes the least direct gap 3.12 eV, as in HSE06. That is also its band gap.", "The transition across r²SCAN's least direct gap, at Γ, is allowed: its Kane energy 2|p|²/m is 2.99 eV, as a mean over polarisations. Another strong transition lies only 0.10 eV higher, and isn't counted.", "Some polarisation reaches 1 per μm at 3.13 eV, and at 3.25 eV all of them do, a spread of 0.11 eV. The first polarisation lies along b and the last at 38° from c, 90° apart.", "Up to 10 eV, the mean ε₂, smoothed, has peaks of 7.5 at 6.5 eV and 8.0 at 8.7 eV.", "Sunlight (AM1.5G) offers 1.3 mA/cm² above the band gap of 3.12 eV, of which a film 500 nm thick on a mirror, with no reflection at its front, absorbs 1.1. With only the radiative loss of a perfect absorber with that gap, a film's efficiency would be 2.9%."]}, "run_times": {"this_property": ["HSE06 single point with band energies (8 atoms, 64 k-points, bands at 2 k-points): 23 s on 16 vCPUs (AMD EPYC).", "r²SCAN single point with independent-particle optics, 2 runs (8 atoms, 80 k-points): 15 s (1 k-point for the optics, 17 empty bands) and 5.7 min (36 empty bands) on 4 vCPUs (AMD EPYC).", "Together these used 30 vCPU-minutes."]}}